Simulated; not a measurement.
{"series": "recombinative desorption, as the site changes (reaction: H* + H* → H₂(g); crystal: Si₀.₂₅Ge₀.₇₅; face: (001)-2×1; cover of the other sites: H)", "what_changes": "the site", "about": "These values are gathered from the members' own records, and the series may have further members that aren't given here. A pair of members is compared in the methods that have both. The methods disagree on it if two put it in opposite orders, each by more than any stated margin, and it's otherwise too close to tell if one is within that margin. Signs are counted likewise. A percentage is null where the mean size is within the margin. Agreement between methods doesn't show that they're right.", "quantities": [{"quantity": "the barrier from the lowest earlier minimum on the surface to the saddle, in eV", "methods_and_checks": [{"for": ["at neighbouring atoms of two dimers in one row (Si–H and Si–H)"], "about": "Plane-wave PAW DFT on slabs in the DFT code, with no zero-point terms. A learned potential proposed the structures, r²SCAN+rVV10 converged them, and any other method is a single point on those. This sort of step missed our check against measurements. Against 6 measured barriers to the desorption of H₂ from Si, Ge and diamond, and of HCl and HBr from Ge, with zero-point terms added and the lowest of our mechanisms for each, r²SCAN+rVV10 was off by 0.33 eV on average (15% of their mean size), and too high in 4. On the same structures the error was 0.34 eV (15%) in HSE06-D3(BJ), 0.43 eV (19%) in rev-vdW-DF2, 0.49 eV (21%) in RPBE. Of 8 differences over 0.3 eV between those cases, r²SCAN+rVV10 had the right sign in 8, and was off by 0.63 eV (39%) on average. Most of the references rest on desorption peaks with an assumed prefactor, and are uncertain by about 15%. The largest misses, on diamond, are each for one mechanism. RPBE has no dispersion term, so can put a state that dispersion binds, as it does a large adsorbed molecule, far too high. The methods' agreement is therefore also counted without it."}, {"for": ["at the two atoms of one dimer (Si–H and Si–H)"], "about": "Plane-wave PAW DFT on slabs in the DFT code, with no zero-point terms. A learned potential proposed the structures, r²SCAN+rVV10 converged them, and any other method is a single point on those. This sort of step missed our check against measurements. Against 6 measured barriers to the desorption of H₂ from Si, Ge and diamond, and of HCl and HBr from Ge, with zero-point terms added and the lowest of our mechanisms for each, r²SCAN+rVV10 was off by 0.33 eV on average (15% of their mean size), and too high in 4. On the same structures the error was 0.34 eV (15%) in HSE06-D3(BJ), 0.43 eV (19%) in rev-vdW-DF2, 0.49 eV (21%) in RPBE. Of 8 differences over 0.3 eV between those cases, r²SCAN+rVV10 had the right sign in 8, and was off by 0.63 eV (39%) on average. Most of the references rest on desorption peaks with an assumed prefactor, and are uncertain by about 15%. The largest misses, on diamond, are each for one mechanism. RPBE has no dispersion term, so can put a state that dispersion binds, as it does a large adsorbed molecule, far too high. The methods' agreement is therefore also counted without it. A value “on a cluster” is a hybrid's on the slab, corrected to the named method on a cluster that is cut from it, and so isn't independent of that hybrid's."}], "members": [{"member": "at neighbouring atoms of two dimers in one row (Si–H and Si–H)", "r²SCAN+rVV10": 2.38, "HSE06-D3(BJ)": 2.36, "rev-vdW-DF2": 2.09, "RPBE": 2.15}, {"member": "at the two atoms of one dimer (Si–H and Si–H)", "r²SCAN+rVV10": 2.64, "HSE06-D3(BJ)": 2.61, "rev-vdW-DF2": 2.43, "RPBE": 2.45, "ωB97M-V on a cluster": 2.84}], "agreement": {"margin": 0.03, "all methods but RPBE and ωB97M-V on a cluster": {"on_each_member's_sign": {"agree": 2, "disagree": 0}, "on_each_pair's_order": {"agree": 1, "disagree": 0}}, "all methods": {"on_each_member's_sign": {"agree": 2, "disagree": 0}, "on_each_pair's_order": {"agree": 1, "disagree": 0}}, "HSE06-D3(BJ) against r²SCAN+rVV10": {"on_each_member's_sign": {"agree": 2, "disagree": 0}, "on_each_pair's_order": {"agree": 1, "disagree": 0}, "mean_difference": -0.025, "mean_absolute_difference_as_percent_of_the_mean_size": 1.0, "mean_absolute_difference_in_changes_between_members_as_percent_of_their_mean_size": 3.8}, "rev-vdW-DF2 against r²SCAN+rVV10": {"on_each_member's_sign": {"agree": 2, "disagree": 0}, "on_each_pair's_order": {"agree": 1, "disagree": 0}, "mean_difference": -0.25, "mean_absolute_difference_as_percent_of_the_mean_size": 10.0, "mean_absolute_difference_in_changes_between_members_as_percent_of_their_mean_size": 30.8}, "RPBE against r²SCAN+rVV10": {"on_each_member's_sign": {"agree": 2, "disagree": 0}, "on_each_pair's_order": {"agree": 1, "disagree": 0}, "mean_difference": -0.21, "mean_absolute_difference_as_percent_of_the_mean_size": 8.4, "mean_absolute_difference_in_changes_between_members_as_percent_of_their_mean_size": 15.4}}}, {"quantity": "the largest rise on the whole way from the reactants to the products, any desorption included, in eV", "methods_and_checks": [{"for": ["at neighbouring atoms of two dimers in one row (Si–H and Si–H)"], "about": "Plane-wave PAW DFT on slabs in the DFT code, with no zero-point terms. A learned potential proposed the structures, r²SCAN+rVV10 converged them, and any other method is a single point on those. This sort of step missed our check against measurements. Against 6 measured barriers to the desorption of H₂ from Si, Ge and diamond, and of HCl and HBr from Ge, with zero-point terms added and the lowest of our mechanisms for each, r²SCAN+rVV10 was off by 0.33 eV on average (15% of their mean size), and too high in 4. On the same structures the error was 0.34 eV (15%) in HSE06-D3(BJ), 0.43 eV (19%) in rev-vdW-DF2, 0.49 eV (21%) in RPBE. Of 8 differences over 0.3 eV between those cases, r²SCAN+rVV10 had the right sign in 8, and was off by 0.63 eV (39%) on average. Most of the references rest on desorption peaks with an assumed prefactor, and are uncertain by about 15%. The largest misses, on diamond, are each for one mechanism. RPBE has no dispersion term, so can put a state that dispersion binds, as it does a large adsorbed molecule, far too high. The methods' agreement is therefore also counted without it."}, {"for": ["at the two atoms of one dimer (Si–H and Si–H)"], "about": "Plane-wave PAW DFT on slabs in the DFT code, with no zero-point terms. A learned potential proposed the structures, r²SCAN+rVV10 converged them, and any other method is a single point on those. This sort of step missed our check against measurements. Against 6 measured barriers to the desorption of H₂ from Si, Ge and diamond, and of HCl and HBr from Ge, with zero-point terms added and the lowest of our mechanisms for each, r²SCAN+rVV10 was off by 0.33 eV on average (15% of their mean size), and too high in 4. On the same structures the error was 0.34 eV (15%) in HSE06-D3(BJ), 0.43 eV (19%) in rev-vdW-DF2, 0.49 eV (21%) in RPBE. Of 8 differences over 0.3 eV between those cases, r²SCAN+rVV10 had the right sign in 8, and was off by 0.63 eV (39%) on average. Most of the references rest on desorption peaks with an assumed prefactor, and are uncertain by about 15%. The largest misses, on diamond, are each for one mechanism. RPBE has no dispersion term, so can put a state that dispersion binds, as it does a large adsorbed molecule, far too high. The methods' agreement is therefore also counted without it. A value “on a cluster” is a hybrid's on the slab, corrected to the named method on a cluster that is cut from it, and so isn't independent of that hybrid's."}], "members": [{"member": "at neighbouring atoms of two dimers in one row (Si–H and Si–H)", "r²SCAN+rVV10": 2.38, "HSE06-D3(BJ)": 2.36, "rev-vdW-DF2": 2.22, "RPBE": 2.15}, {"member": "at the two atoms of one dimer (Si–H and Si–H)", "r²SCAN+rVV10": 2.64, "HSE06-D3(BJ)": 2.61, "rev-vdW-DF2": 2.43, "RPBE": 2.45, "ωB97M-V on a cluster": 2.84}], "agreement": {"margin": 0.03, "all methods but RPBE and ωB97M-V on a cluster": {"on_each_member's_sign": {"agree": 2, "disagree": 0}, "on_each_pair's_order": {"agree": 1, "disagree": 0}}, "all methods": {"on_each_member's_sign": {"agree": 2, "disagree": 0}, "on_each_pair's_order": {"agree": 1, "disagree": 0}}, "HSE06-D3(BJ) against r²SCAN+rVV10": {"on_each_member's_sign": {"agree": 2, "disagree": 0}, "on_each_pair's_order": {"agree": 1, "disagree": 0}, "mean_difference": -0.025, "mean_absolute_difference_as_percent_of_the_mean_size": 1.0, "mean_absolute_difference_in_changes_between_members_as_percent_of_their_mean_size": 3.8}, "rev-vdW-DF2 against r²SCAN+rVV10": {"on_each_member's_sign": {"agree": 2, "disagree": 0}, "on_each_pair's_order": {"agree": 1, "disagree": 0}, "mean_difference": -0.185, "mean_absolute_difference_as_percent_of_the_mean_size": 7.4, "mean_absolute_difference_in_changes_between_members_as_percent_of_their_mean_size": 19.2}, "RPBE against r²SCAN+rVV10": {"on_each_member's_sign": {"agree": 2, "disagree": 0}, "on_each_pair's_order": {"agree": 1, "disagree": 0}, "mean_difference": -0.21, "mean_absolute_difference_as_percent_of_the_mean_size": 8.4, "mean_absolute_difference_in_changes_between_members_as_percent_of_their_mean_size": 15.4}}}, {"quantity": "the reaction energy, in eV", "methods_and_checks": [{"for": ["at neighbouring atoms of two dimers in one row (Si–H and Si–H)"], "about": "Plane-wave PAW DFT on slabs in the DFT code, with no zero-point terms. A learned potential proposed the structures, r²SCAN+rVV10 converged them, and any other method is a single point on those. This sort of step missed our check against measurements. Against 6 measured barriers to the desorption of H₂ from Si, Ge and diamond, and of HCl and HBr from Ge, with zero-point terms added and the lowest of our mechanisms for each, r²SCAN+rVV10 was off by 0.33 eV on average (15% of their mean size), and too high in 4. On the same structures the error was 0.34 eV (15%) in HSE06-D3(BJ), 0.43 eV (19%) in rev-vdW-DF2, 0.49 eV (21%) in RPBE. Of 8 differences over 0.3 eV between those cases, r²SCAN+rVV10 had the right sign in 8, and was off by 0.63 eV (39%) on average. Most of the references rest on desorption peaks with an assumed prefactor, and are uncertain by about 15%. The largest misses, on diamond, are each for one mechanism. RPBE has no dispersion term, so can put a state that dispersion binds, as it does a large adsorbed molecule, far too high. The methods' agreement is therefore also counted without it."}, {"for": ["at the two atoms of one dimer (Si–H and Si–H)"], "about": "Plane-wave PAW DFT on slabs in the DFT code, with no zero-point terms. A learned potential proposed the structures, r²SCAN+rVV10 converged them, and any other method is a single point on those. This sort of step missed our check against measurements. Against 6 measured barriers to the desorption of H₂ from Si, Ge and diamond, and of HCl and HBr from Ge, with zero-point terms added and the lowest of our mechanisms for each, r²SCAN+rVV10 was off by 0.33 eV on average (15% of their mean size), and too high in 4. On the same structures the error was 0.34 eV (15%) in HSE06-D3(BJ), 0.43 eV (19%) in rev-vdW-DF2, 0.49 eV (21%) in RPBE. Of 8 differences over 0.3 eV between those cases, r²SCAN+rVV10 had the right sign in 8, and was off by 0.63 eV (39%) on average. Most of the references rest on desorption peaks with an assumed prefactor, and are uncertain by about 15%. The largest misses, on diamond, are each for one mechanism. RPBE has no dispersion term, so can put a state that dispersion binds, as it does a large adsorbed molecule, far too high. The methods' agreement is therefore also counted without it. A value “on a cluster” is a hybrid's on the slab, corrected to the named method on a cluster that is cut from it, and so isn't independent of that hybrid's."}], "members": [{"member": "at neighbouring atoms of two dimers in one row (Si–H and Si–H)", "r²SCAN+rVV10": 2.33, "HSE06-D3(BJ)": 2.35, "rev-vdW-DF2": 2.22, "RPBE": 2.09}, {"member": "at the two atoms of one dimer (Si–H and Si–H)", "r²SCAN+rVV10": 2.16, "HSE06-D3(BJ)": 2.13, "rev-vdW-DF2": 1.84, "RPBE": 1.74, "ωB97M-V on a cluster": 2.27}], "agreement": {"margin": 0.03, "all methods but RPBE and ωB97M-V on a cluster": {"on_each_member's_sign": {"agree": 2, "disagree": 0}, "on_each_pair's_order": {"agree": 1, "disagree": 0}}, "all methods": {"on_each_member's_sign": {"agree": 2, "disagree": 0}, "on_each_pair's_order": {"agree": 1, "disagree": 0}}, "HSE06-D3(BJ) against r²SCAN+rVV10": {"on_each_member's_sign": {"agree": 2, "disagree": 0}, "on_each_pair's_order": {"agree": 1, "disagree": 0}, "mean_difference": -0.005, "mean_absolute_difference_as_percent_of_the_mean_size": 1.1, "mean_absolute_difference_in_changes_between_members_as_percent_of_their_mean_size": 29.4}, "rev-vdW-DF2 against r²SCAN+rVV10": {"on_each_member's_sign": {"agree": 2, "disagree": 0}, "on_each_pair's_order": {"agree": 1, "disagree": 0}, "mean_difference": -0.215, "mean_absolute_difference_as_percent_of_the_mean_size": 9.6, "mean_absolute_difference_in_changes_between_members_as_percent_of_their_mean_size": 123.5}, "RPBE against r²SCAN+rVV10": {"on_each_member's_sign": {"agree": 2, "disagree": 0}, "on_each_pair's_order": {"agree": 1, "disagree": 0}, "mean_difference": -0.33, "mean_absolute_difference_as_percent_of_the_mean_size": 14.7, "mean_absolute_difference_in_changes_between_members_as_percent_of_their_mean_size": 105.9}}}]}